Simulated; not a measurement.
{"formula": "IrP3O9", "space_group": "P-1", "property": "relaxed structure and formation energy", "method": {"name": "r²SCAN", "program": "dft", "known_error": "On oxides and halides in our tests, it missed measured formation enthalpies by 0.07 eV per atom and volumes by 1% on average. Its competing phases and elements may have used one too. Put on one zero, their energies agreed within 0.13 meV per atom in nine of ten, but about one magnetic run in fifty ended in another state."}, "notes": ["A learned potential took the relaxation's first steps, and DFT finished it. No distortion of lower symmetry was looked for, except any that an order of spins or orbitals brings, so the crystal may be unstable against one.", "The values with spin–orbit coupling rest on a further run, with no atom moved. All the others leave it out.", "The hull is built from a list of measured and predicted phases of these elements, in the same method. Most of those were relaxed by a learned potential and then loosely by DFT, which in a few left the potential's cell as it was.", "In our tests the cohesive energies of 22 transition metals missed by 0.4 eV per atom on average, and a compound carries its elements' errors in proportion.", "A label such as Ir1 counts that element's sites, in the structure's order.", "The formation energy is relative to fcc Ir, black P (measured enthalpies usually start from red P or else from white P, which lies higher) and O₂ molecules.", "In our tests on compounds of Rh, Ir, Pd, Pt or Au with oxygen or a halogen, the gap in r²SCAN was typically 30 to 50% narrower than HSE06's, which may itself be too wide.", "With spin–orbit coupling a gap in r²SCAN is usually too narrow, so it needn't be nearer the real one than the gap without."], "structure": {"cell": {"a": 5.012, "b": 7.053, "c": 10.382, "alpha": 98.48, "beta": 92.13, "gamma": 92.15}, "sites": [["Ir", "1a", 0, 0, 0], ["Ir", "1g", 0, 0.5, 0.5], ["P", "2i", 0.2363, 0.3076, 0.2303], ["P", "2i", 0.4767, 0.0478, 0.8202], ["P", "2i", 0.4997, 0.3349, 0.6411], ["O", "2i", 0.0858, 0.2925, 0.3505], ["O", "2i", 0.0904, 0.2688, 0.1003], ["O", "2i", 0.1873, 0.0789, 0.8429], ["O", "2i", 0.2042, 0.3538, 0.6254], ["O", "2i", 0.3297, 0.8779, 0.0689], ["O", "2i", 0.3385, 0.6613, 0.4769], ["O", "2i", 0.3807, 0.5133, 0.2387], ["O", "2i", 0.452, 0.8608, 0.3062], ["O", "2i", 0.485, 0.1721, 0.2305]], "relaxed_in": "r²SCAN", "before_relaxation": {"source": "a calculated one from the Materials Project", "space_group": "P-1", "cell": {"a": 5.011, "b": 7.008, "c": 10.334, "alpha": 98.5, "beta": 92.34, "gamma": 92.5}, "sites": [["Ir", "1a", 0, 0, 0], ["Ir", "1g", 0, 0.5, 0.5], ["P", "2i", 0.2361, 0.3138, 0.2276], ["P", "2i", 0.4757, 0.0415, 0.8181], ["P", "2i", 0.4988, 0.3283, 0.639], ["O", "2i", 0.0799, 0.296, 0.3455], ["O", "2i", 0.0961, 0.2747, 0.0955], ["O", "2i", 0.1867, 0.0718, 0.8395], ["O", "2i", 0.2041, 0.3472, 0.6231], ["O", "2i", 0.3312, 0.8798, 0.0709], ["O", "2i", 0.3403, 0.6647, 0.4789], ["O", "2i", 0.3804, 0.521, 0.2393], ["O", "2i", 0.4543, 0.8689, 0.3097], ["O", "2i", 0.4842, 0.1792, 0.23]]}}, "values": {"formation_energy_eV_per_atom": -1.942, "energy_above_hull_meV_per_atom": 0, "cohesive_energy_eV_per_atom": 5.24, "band_gap_eV": 2.77, "gap_is_direct": false, "least_direct_gap_eV": 2.8, "density_g_per_cm3": 3.93, "volume_Å3_per_atom": 13.94, "magnetic_order": "none", "formation_energy_with_spin_orbit_eV_per_atom": -1.949, "band_gap_with_spin_orbit_eV": 2.62, "least_direct_gap_with_spin_orbit_eV": 2.67, "dimensions_of_bonding": 3, "is_polar": false, "nearest_neighbours_Å": {"P–O": 1.5, "Ir–O": 2.04}, "neighbours": {"Ir1 and Ir2": "6 O at 2.04 to 2.05 Å [IrO₆ octahedron, angles 85 to 95°]", "P1, P2 and P3": "4 O at 1.50 to 1.60 Å", "O1, O2, O3, O4, O5 and O6": "1 P at 1.50 Å and 1 Ir at 2.04 to 2.05 Å (P–O–Ir 123 to 130°)", "O7, O8 and O9": "2 P at 1.58 to 1.60 Å (133 to 136° apart)"}, "lowest_mixture_of_other_formulas": [{"formula": "IrP2O7", "space_group": "P-1", "share_of_atoms": 0.577, "formation_energy_eV_per_atom": -1.822, "structure_is_by_analogy": true}, {"formula": "P2O5", "space_group": "Pnma", "share_of_atoms": 0.404, "formation_energy_eV_per_atom": -2.118, "structure_is_from": "the Materials Project"}, {"formula": "Ir", "share_of_atoms": 0.019}], "energy_above_that_mixture_meV_per_atom": -35}, "notes_on_the_results": {"notes": ["Through its 6 O, each Ir shares corners with 6 P. Through its 4 O, each P shares corners with 2 Ir and 2 P (P–O–P 133 to 136°).", "Another structure of this formula, one from the Materials Project in space group Cc, lies 7 meV per atom above the crystal.", "The relaxed crystal is itself among the listed phases, one from the Materials Project, and the Materials Project or the COD lists a sample in its space group.", "No moments survive from a start with parallel spins.", "The band gap is indirect, from the zone-boundary point k = (0.5, −0.5, 0.5) to the zone-boundary point k = (0, 0.5, −0.5). The least direct gap lies at the zone-boundary point k = (0, 0.5, −0.5). Here k is in the reciprocal axes of the conventional cell."]}, "run_times": {"relaxation_and_ground_state": ["The learned potential PET-MAD, first guess at the structure, which DFT may not use (26 atoms): 11 s on 4 vCPUs (Intel Xeon).", "r²SCAN single point, 2 runs (26 atoms): 15 s (20 k-points) and 64 s (30 k-points, spin-polarised) on 4 vCPUs.", "r²SCAN single point (26 atoms, 120 k-points): 24 s on 16 vCPUs (AMD EPYC).", "r²SCAN relaxation (26 atoms, 30 k-points, 6 steps): 35 s on 4 vCPUs (Intel Xeon).", "r²SCAN single point with band energies, 2 runs (26 atoms, 30 k-points): 11 s (bands at 61 k-points) and 17 s (bands at 109 k-points) on 16 vCPUs (AMD EPYC).", "r²SCAN+SOC single point with band energies, 2 runs (26 atoms, 20 k-points): 20 s (bands at 14 k-points) and 21 s (with a search for the band edges over many further k-points) on 16 vCPUs (AMD EPYC).", "Together these used 33 vCPU-minutes."]}}